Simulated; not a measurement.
{"material": "amorphous Hf₂Ta₂O₉ on Si", "family": "amorphous insulators on silicon, germanium and other cubic channels", "design": {"channel": "Si", "host": "Ta", "guest": "Hf", "share": 0.5, "nitrogen": 0}, "what": "one periodic stack of amorphous Hf₂Ta₂O₉ and Si(001), with two interfaces", "formula": "Hf16Ta16O88Si88", "method": "A stack is periodic, with two abrupt interfaces on Si(001), and has no native oxide, interlayer, hydrogen or fixed charge. The insulator has just enough extra anions to take the electrons of the faces' cut bonds. The insulator was melted and quenched between the faces by the learned potential PET-MAD, with every mass set to 25 u, under restraints that keep the channel whole, its back bonds free of anions, the anions apart and the film unpolarised. Then r²SCAN relaxed it for up to about eight steps at one k-point, with the channel's inner planes held, and lined up the two sides by the potentials at their atoms. The insulator's edges are medians over 6 cells of the glass alone, which PET-MAD quenched and r²SCAN relaxed. They are from PBE0 with 1/ε∞ of exact exchange, in one snapshot of PET-MAD's zero-point and 300 K vibrations. The channel's edges are HSE06's at r²SCAN's lattice, with the valence edge raised as spin–orbit coupling raises r²SCAN's. The code is our DFT code, but for the channel's lattice and spin–orbit shift and the glass's ε∞, which are VASP's.", "check_against_measurements": {"summary": "This method failed its check, against internal photoemission from one group on 12 channels and photoemission from seven groups on silicon. Between channels, a change in the insulator's conduction edge over the channel's valence edge was 0.68 eV off (root mean square), where 0.5 was allowed and predicting no change gives 0.70. A change of insulator was 0.69 eV off for electrons, against 0.64, and 0.87 for holes, against 0.92. Without silica, both were about twice as far off as predicting no change. Against internal photoemission, the conduction edges of insulators other than silica lay 0.5 eV too low on silicon, on average, and 0.5 eV too high on germanium. Barriers for holes were 0.7 eV too high on average, and Al₂O₃'s and HfO₂'s on silicon 0.9 to 2.3 eV too high. Nine of the alloy channels weren't compared, SiGe among them. The channel's gap, which the barrier for electrons subtracts, is unchecked, as are the density, the permittivity and the bonds.", "properties": {}}, "caveats": ["The potential feels no long-range field, and it sets where the ions near the interface end up, and so the interface's dipole. Melting eight pairs again in r²SCAN moved their mean barriers by up to 0.7 eV, and the standard errors leave that out.", "A stack has a gap if r²SCAN gives it over 0.3 eV at its one k-point. The others are averaged in, and the mean is unsound if they are the majority.", "By our own rule, a cell is partly crystallised if its cations' strongest Bragg peak is over half a perfect crystal's. Glassy ones have 0.15 to 0.4 of it, and some lie between.", "The hybrid's gaps of these glasses can miss those of real films by about 2 eV either way. Silica's is 9.9 eV against a measured 8.9 (Afanas'ev and Stesmans, 2000)."], "against_photoemission": "This very pair wasn't compared. In the check's Al₂Hf₂O₇ on Si, the insulator's conduction edge over the channel's valence edge is 0.76 eV below one group's measured value, and the barrier for holes is 1.77 eV above one group's measured value. In the check's HfO₂ on Si, the insulator's conduction edge over the channel's valence edge is 0.65 eV below the median of 3 series of measurements (whose values span 0.1 eV), and the barrier for holes is 1.12 eV above the median of 6 series of measurements (whose values span 0.6 eV). In the check's Hf₀.₇Si₀.₃O₂ on Si, the insulator's conduction edge over the channel's valence edge is 0.37 eV below the median of 2 series of measurements (whose values span 0.5 eV), and the barrier for holes is 1.20 eV above the median of 2 series of measurements (whose values span 0.6 eV). In the check's Hf₀.₉Si₀.₁O₂ on Si, the insulator's conduction edge over the channel's valence edge is 0.25 eV below one group's measured value, and the barrier for holes is 0.63 eV above one group's measured value. In the check's Ta₂O₅ on Si, the barrier for holes is 0.53 eV above one group's measured value. This design may miss by another amount.", "this_stack": {"electron_barrier_ev": 1.194, "hole_barrier_ev": 3.566, "r2scan_gap_at_one_k_point_ev": 1.249}, "mean_of_all_stacks": {"electron_barrier_ev": 1.043, "hole_barrier_ev": 3.718, "percent_with_a_gap": 100.0}, "partly_crystallised": false, "strongest_bragg_peak_of_the_cations": 0.297, "mean_atom_of_the_channel_faces": {"bonds_to_insulator_anions": 2.0, "bonds_to_insulator_cations": 0.0, "bonds_along_the_face": 0.0, "share_with_under_four_bonds": 0.0}, "largest_force_left_ev_angstrom": 0.716, "quench_ps": 13.8, "structure_from_learned_potential": {"lattice_angstrom": [[10.88, 0.0, 0.0], [0.0, 10.88, 0.0], [0.0, 0.0, 30.619]], "sites_fractional": [["Si", 0.9601, 0.9961, 0.4438], ["Si", 0.272, 0.2672, 0.4449], ["Si", 0.9827, 0.4649, 0.4456], ["Si", 0.254, 0.7726, 0.4513], ["Si", 0.4791, 0.9631, 0.4431], ["Si", 0.7526, 0.2813, 0.4413], ["Si", 0.4792, 0.4766, 0.4381], ["Si", 0.7663, 0.7782, 0.4426], ["Si", 0.1242, 0.3659, 0.3997], ["Si", 0.3777, 0.1207, 0.4026], ["Si", 0.1176, 0.8836, 0.4047], ["Si", 0.3622, 0.6293, 0.4035], ["Si", 0.6205, 0.3796, 0.3929], ["Si", 0.8561, 0.1292, 0.3984], ["Si", 0.6215, 0.8695, 0.3959], ["Si", 0.8797, 0.6245, 0.4048], ["Si", 0.996, 0.2453, 0.3555], ["Si", 0.2477, 0.0002, 0.3575], ["Si", 0.0013, 0.7509, 0.3582], ["Si", 0.2461, 0.4993, 0.3566], ["Si", 0.4975, 0.2435, 0.3545], ["Si", 0.7436, 0.999, 0.3535], ["Si", 0.493, 0.7423, 0.3554], ["Si", 0.7545, 0.5075, 0.3553], ["Si", 0.125, 0.125, 0.3109], ["Si", 0.375, 0.375, 0.3109], ["Si", 0.125, 0.625, 0.3109], ["Si", 0.375, 0.875, 0.3109], ["Si", 0.625, 0.125, 0.3109], ["Si", 0.875, 0.375, 0.3109], ["Si", 0.625, 0.625, 0.3109], ["Si", 0.875, 0.875, 0.3109], ["Si", 0.0, 0.0, 0.2665], ["Si", 0.25, 0.25, 0.2665], ["Si", 0.0, 0.5, 0.2665], ["Si", 0.25, 0.75, 0.2665], ["Si", 0.5, 0.0, 0.2665], ["Si", 0.75, 0.25, 0.2665], ["Si", 0.5, 0.5, 0.2665], ["Si", 0.75, 0.75, 0.2665], ["Si", 0.125, 0.375, 0.2221], ["Si", 0.375, 0.125, 0.2221], ["Si", 0.125, 0.875, 0.2221], ["Si", 0.375, 0.625, 0.2221], ["Si", 0.625, 0.375, 0.2221], ["Si", 0.875, 0.125, 0.2221], ["Si", 0.625, 0.875, 0.2221], ["Si", 0.875, 0.625, 0.2221], ["Si", 0.0, 0.25, 0.1777], ["Si", 0.25, 0.0, 0.1777], ["Si", 0.0, 0.75, 0.1777], ["Si", 0.25, 0.5, 0.1777], ["Si", 0.5, 0.25, 0.1777], ["Si", 0.75, 0.0, 0.1777], ["Si", 0.5, 0.75, 0.1777], ["Si", 0.75, 0.5, 0.1777], ["Si", 0.125, 0.125, 0.1332], ["Si", 0.375, 0.375, 0.1332], ["Si", 0.125, 0.625, 0.1332], ["Si", 0.375, 0.875, 0.1332], ["Si", 0.625, 0.125, 0.1332], ["Si", 0.875, 0.375, 0.1332], ["Si", 0.625, 0.625, 0.1332], ["Si", 0.875, 0.875, 0.1332], ["Si", 0.9953, 0.0014, 0.0876], ["Si", 0.2482, 0.2531, 0.0877], ["Si", 0.9991, 0.5011, 0.0861], ["Si", 0.2524, 0.745, 0.0917], ["Si", 0.5059, 0.9967, 0.0908], ["Si", 0.7557, 0.2452, 0.0887], ["Si", 0.5013, 0.4983, 0.0881], ["Si", 0.7515, 0.7498, 0.0849], ["Si", 0.126, 0.3756, 0.0399], ["Si", 0.3809, 0.1224, 0.0494], ["Si", 0.1275, 0.8698, 0.0501], ["Si", 0.3695, 0.6208, 0.0452], ["Si", 0.6329, 0.3727, 0.046], ["Si", 0.8739, 0.1237, 0.0388], ["Si", 0.6232, 0.8797, 0.0413], ["Si", 0.8762, 0.6255, 0.0377], ["Si", 0.9853, 0.2677, 0.9944], ["Si", 0.2693, 0.9791, 0.0095], ["Si", 0.0331, 0.7383, 0.0001], ["Si", 0.2303, 0.5242, 0.9949], ["Si", 0.5158, 0.2342, 0.0056], ["Si", 0.7146, 0.031, 0.9941], ["Si", 0.4664, 0.772, 0.0043], ["Si", 0.7706, 0.4689, 0.9966], ["O", 0.5138, 0.1971, 0.6931], ["O", 0.9734, 0.6411, 0.6711], ["O", 0.9807, 0.033, 0.8881], ["O", 0.406, 0.1535, 0.7764], ["O", 0.0014, 0.8275, 0.959], ["O", 0.9441, 0.7983, 0.8587], ["Hf", 0.4188, 0.8571, 0.6178], ["O", 0.208, 0.4119, 0.5583], ["O", 0.7607, 0.2057, 0.8975], ["O", 0.7601, 0.8397, 0.7888], ["Hf", 0.3243, 0.2077, 0.8297], ["O", 0.4382, 0.0407, 0.8529], ["Ta", 0.422, 0.0585, 0.7224], ["O", 0.2258, 0.7025, 0.7129], ["O", 0.8466, 0.2634, 0.6626], ["Hf", 0.1452, 0.1101, 0.9157], ["Hf", 0.8649, 0.1539, 0.8433], ["O", 0.5565, 0.9757, 0.4891], ["Hf", 0.6403, 0.6606, 0.9196], ["Ta", 0.0455, 0.4646, 0.5554], ["Ta", 0.6925, 0.0308, 0.5994], ["O", 0.4634, 0.6953, 0.6443], ["O", 0.4684, 0.7234, 0.8689], ["O", 0.3709, 0.8669, 0.4591], ["O", 0.2804, 0.4786, 0.9463], ["O", 0.9279, 0.458, 0.6069], ["O", 0.233, 0.2175, 0.4923], ["O", 0.5244, 0.738, 0.5658], ["O", 0.373, 0.8992, 0.7498], ["Ta", 0.2768, 0.7698, 0.7665], ["O", 0.6766, 0.263, 0.4866], ["O", 0.0904, 0.9038, 0.6834], ["O", 0.3736, 0.3771, 0.4525], ["O", 0.7775, 0.7308, 0.9531], ["O", 0.6629, 0.2006, 0.6039], ["O", 0.2034, 0.2972, 0.7889], ["Ta", 0.3883, 0.3749, 0.9136], ["Hf", 0.8924, 0.2816, 0.7218], ["Hf", 0.605, 0.0813, 0.8947], ["O", 0.4676, 0.2566, 0.5359], ["O", 0.035, 0.2277, 0.9467], ["O", 0.6433, 0.6195, 0.8001], ["Hf", 0.2918, 0.2543, 0.5545], ["O", 0.2811, 0.2352, 0.9009], ["O", 0.2672, 0.1379, 0.7078], ["O", 0.3608, 0.8724, 0.9899], ["O", 0.3604, 0.2688, 0.6179], ["O", 0.7126, 0.0484, 0.8385], ["Ta", 0.5626, 0.5916, 0.6105], ["Ta", 0.5882, 0.3741, 0.527], ["O", 0.3127, 0.3822, 0.7026], ["Hf", 0.0928, 0.9247, 0.8395], ["O", 0.957, 0.0156, 0.8039], ["Ta", 0.6092, 0.8503, 0.529], ["O", 0.7514, 0.9939, 0.9431], ["O", 0.045, 0.9265, 0.5429], ["Hf", 0.4811, 0.5613, 0.8323], ["Hf", 0.8632, 0.8591, 0.9193], ["O", 0.7302, 0.6382, 0.6149], ["O", 0.9795, 0.2927, 0.5534], ["Hf", 0.0213, 0.978, 0.735], ["O", 0.0413, 0.1594, 0.7309], ["O", 0.1672, 0.127, 0.5722], ["Hf", 0.1073, 0.7576, 0.5566], ["O", 0.8668, 0.8832, 0.4584], ["O", 0.8718, 0.1, 0.5839], ["O", 0.2429, 0.8124, 0.6043], ["Ta", 0.7963, 0.7216, 0.8305], ["O", 0.1978, 0.7349, 0.4986], ["O", 0.7499, 0.9051, 0.5542], ["O", 0.5118, 0.6977, 0.9622], ["O", 0.8454, 0.9783, 0.7222], ["O", 0.4446, 0.3145, 0.9691], ["O", 0.52, 0.4985, 0.8994], ["O", 0.1182, 0.6021, 0.5997], ["O", 0.4984, 0.4925, 0.5669], ["O", 0.7257, 0.4042, 0.5616], ["O", 0.2024, 0.0606, 0.9731], ["Hf", 0.8293, 0.2895, 0.5989], ["O", 0.8365, 0.3478, 0.8384], ["O", 0.608, 0.1354, 0.9787], ["O", 0.6909, 0.9583, 0.6496], ["O", 0.7489, 0.5654, 0.8703], ["O", 0.364, 0.6321, 0.7886], ["O", 0.2685, 0.8346, 0.8295], ["O", 0.5923, 0.016, 0.7445], ["O", 0.1096, 0.8527, 0.775], ["O", 0.9847, 0.7947, 0.6094], ["O", 0.0466, 0.4817, 0.493], ["O", 0.5492, 0.4564, 0.6518], ["O", 0.7761, 0.4126, 0.7439], ["O", 0.5294, 0.9693, 0.5779], ["Ta", 0.0164, 0.0923, 0.5465], ["Ta", 0.7418, 0.0077, 0.7697], ["O", 0.3662, 0.3989, 0.8487], ["O", 0.1298, 0.6318, 0.9833], ["O", 0.8674, 0.3719, 0.4533], ["O", 0.8848, 0.5957, 0.7998], ["O", 0.6817, 0.7463, 0.486], ["Ta", 0.183, 0.2833, 0.7303], ["Hf", 0.127, 0.7438, 0.659], ["Hf", 0.6878, 0.3779, 0.8881], ["O", 0.561, 0.4956, 0.4827], ["O", 0.7051, 0.4851, 0.9484], ["O", 0.6073, 0.4052, 0.8263], ["O", 0.8766, 0.368, 0.9849], ["O", 0.5334, 0.2539, 0.8933], ["O", 0.1768, 0.0963, 0.8428], ["Ta", 0.439, 0.3268, 0.6655], ["O", 0.7098, 0.8016, 0.8784], ["O", 0.2285, 0.93, 0.9008], ["O", 0.9568, 0.6327, 0.5483], ["O", 0.5097, 0.9361, 0.9193], ["Ta", 0.3865, 0.8881, 0.8784], ["Ta", 0.759, 0.4718, 0.7994], ["Ta", 0.9081, 0.6376, 0.6151], ["O", 0.808, 0.1769, 0.7751], ["O", 0.4131, 0.9658, 0.6673], ["O", 0.0464, 0.383, 0.7172], ["O", 0.9883, 0.0909, 0.4846]]}, "structure_after_r2scan": {"lattice_angstrom": [[10.88, 0.0, 0.0], [0.0, 10.88, 0.0], [0.0, 0.0, 30.619]], "sites_fractional": [["Si", 0.9656, 0.9982, 0.4402], ["Si", 0.2591, 0.2632, 0.4492], ["Si", 0.9834, 0.4739, 0.4422], ["Si", 0.2597, 0.7756, 0.4499], ["Si", 0.4841, 0.9649, 0.4427], ["Si", 0.7602, 0.2843, 0.4426], ["Si", 0.4725, 0.4656, 0.4429], ["Si", 0.7733, 0.7818, 0.4409], ["Si", 0.1239, 0.3653, 0.3999], ["Si", 0.3756, 0.1232, 0.4054], ["Si", 0.1217, 0.883, 0.4034], ["Si", 0.3659, 0.6247, 0.4061], ["Si", 0.618, 0.3781, 0.3963], ["Si", 0.8566, 0.1321, 0.3977], ["Si", 0.6236, 0.8702, 0.3955], ["Si", 0.8792, 0.6272, 0.4024], ["Si", 0.9964, 0.2467, 0.3548], ["Si", 0.2508, 0.0017, 0.3573], ["Si", 0.003, 0.7523, 0.3568], ["Si", 0.2484, 0.4985, 0.3571], ["Si", 0.4969, 0.244, 0.3556], ["Si", 0.7445, 0.0004, 0.3531], ["Si", 0.4935, 0.7409, 0.356], ["Si", 0.751, 0.5051, 0.3557], ["Si", 0.125, 0.125, 0.3109], ["Si", 0.375, 0.375, 0.3109], ["Si", 0.125, 0.625, 0.3109], ["Si", 0.375, 0.875, 0.3109], ["Si", 0.625, 0.125, 0.3109], ["Si", 0.875, 0.375, 0.3109], ["Si", 0.625, 0.625, 0.3109], ["Si", 0.875, 0.875, 0.3109], ["Si", 0.0, 0.0, 0.2665], ["Si", 0.25, 0.25, 0.2665], ["Si", 0.0, 0.5, 0.2665], ["Si", 0.25, 0.75, 0.2665], ["Si", 0.5, 0.0, 0.2665], ["Si", 0.75, 0.25, 0.2665], ["Si", 0.5, 0.5, 0.2665], ["Si", 0.75, 0.75, 0.2665], ["Si", 0.125, 0.375, 0.2221], ["Si", 0.375, 0.125, 0.2221], ["Si", 0.125, 0.875, 0.2221], ["Si", 0.375, 0.625, 0.2221], ["Si", 0.625, 0.375, 0.2221], ["Si", 0.875, 0.125, 0.2221], ["Si", 0.625, 0.875, 0.2221], ["Si", 0.875, 0.625, 0.2221], ["Si", 0.0, 0.25, 0.1777], ["Si", 0.25, 0.0, 0.1777], ["Si", 0.0, 0.75, 0.1777], ["Si", 0.25, 0.5, 0.1777], ["Si", 0.5, 0.25, 0.1777], ["Si", 0.75, 0.0, 0.1777], ["Si", 0.5, 0.75, 0.1777], ["Si", 0.75, 0.5, 0.1777], ["Si", 0.125, 0.125, 0.1332], ["Si", 0.375, 0.375, 0.1332], ["Si", 0.125, 0.625, 0.1332], ["Si", 0.375, 0.875, 0.1332], ["Si", 0.625, 0.125, 0.1332], ["Si", 0.875, 0.375, 0.1332], ["Si", 0.625, 0.625, 0.1332], ["Si", 0.875, 0.875, 0.1332], ["Si", 0.996, 0.0012, 0.0878], ["Si", 0.2493, 0.2526, 0.0879], ["Si", 0.9995, 0.5012, 0.0861], ["Si", 0.2524, 0.7449, 0.0917], ["Si", 0.5061, 0.9971, 0.0906], ["Si", 0.7559, 0.2456, 0.0887], ["Si", 0.5017, 0.4981, 0.0883], ["Si", 0.7517, 0.7501, 0.0852], ["Si", 0.1281, 0.376, 0.04], ["Si", 0.3814, 0.1229, 0.0489], ["Si", 0.1282, 0.8711, 0.05], ["Si", 0.3714, 0.6213, 0.0452], ["Si", 0.6337, 0.3739, 0.0458], ["Si", 0.8762, 0.1248, 0.0386], ["Si", 0.6247, 0.8801, 0.041], ["Si", 0.8765, 0.6269, 0.0376], ["Si", 0.987, 0.2698, 0.9949], ["Si", 0.2712, 0.9784, 0.0094], ["Si", 0.0349, 0.7385, 0.0006], ["Si", 0.2312, 0.526, 0.9959], ["Si", 0.5183, 0.2341, 0.0058], ["Si", 0.7172, 0.0326, 0.9948], ["Si", 0.4677, 0.773, 0.0047], ["Si", 0.7729, 0.4692, 0.9969], ["O", 0.5175, 0.2179, 0.694], ["O", 0.993, 0.662, 0.6672], ["O", 0.9858, 0.0383, 0.8865], ["O", 0.4198, 0.1615, 0.7777], ["O", 0.0045, 0.8277, 0.9589], ["O", 0.9507, 0.8001, 0.8583], ["Hf", 0.4432, 0.8739, 0.6168], ["O", 0.2334, 0.4537, 0.5509], ["O", 0.7664, 0.2094, 0.8967], ["O", 0.7639, 0.8419, 0.7903], ["Hf", 0.33, 0.2123, 0.8301], ["O", 0.4443, 0.0446, 0.8536], ["Ta", 0.4346, 0.0723, 0.7226], ["O", 0.2419, 0.7152, 0.7106], ["O", 0.8603, 0.2935, 0.6545], ["Hf", 0.1495, 0.1137, 0.9159], ["Hf", 0.8711, 0.1568, 0.8428], ["O", 0.5628, 0.9759, 0.4893], ["Hf", 0.6422, 0.6637, 0.9199], ["Ta", 0.0699, 0.5043, 0.5493], ["Ta", 0.7272, 0.0624, 0.5886], ["O", 0.4817, 0.712, 0.6435], ["O", 0.4744, 0.7258, 0.8687], ["O", 0.3756, 0.87, 0.4584], ["O", 0.2836, 0.4806, 0.947], ["O", 0.9562, 0.4896, 0.6013], ["O", 0.209, 0.2212, 0.4988], ["O", 0.5463, 0.7463, 0.5657], ["O", 0.3827, 0.9117, 0.7492], ["Ta", 0.2882, 0.7801, 0.7653], ["O", 0.6951, 0.2613, 0.4902], ["O", 0.1076, 0.9163, 0.6826], ["O", 0.3617, 0.3718, 0.4584], ["O", 0.7794, 0.7344, 0.9535], ["O", 0.6836, 0.2336, 0.5832], ["O", 0.2053, 0.2941, 0.7885], ["Ta", 0.3923, 0.3786, 0.9144], ["Hf", 0.8933, 0.2884, 0.7161], ["Hf", 0.6115, 0.0857, 0.8952], ["O", 0.4714, 0.2602, 0.5359], ["O", 0.0398, 0.2299, 0.9472], ["O", 0.6488, 0.6209, 0.7998], ["Hf", 0.3046, 0.2899, 0.5573], ["O", 0.2858, 0.2386, 0.9006], ["O", 0.2744, 0.1451, 0.7097], ["O", 0.3624, 0.8725, 0.9889], ["O", 0.3711, 0.3101, 0.6197], ["O", 0.72, 0.0524, 0.8377], ["Ta", 0.5819, 0.6035, 0.6113], ["Ta", 0.6079, 0.3668, 0.5321], ["O", 0.3122, 0.397, 0.7066], ["Hf", 0.1, 0.9281, 0.8388], ["O", 0.965, 0.02, 0.8024], ["Ta", 0.6305, 0.8582, 0.5284], ["O", 0.7578, 0.9965, 0.9438], ["O", 0.0925, 0.9709, 0.5409], ["Hf", 0.4854, 0.5648, 0.8317], ["Hf", 0.8668, 0.8604, 0.9199], ["O", 0.7487, 0.6602, 0.6162], ["O", 0.0073, 0.3321, 0.5467], ["Hf", 0.0304, 0.9839, 0.7333], ["O", 0.0421, 0.1654, 0.7248], ["O", 0.1807, 0.1723, 0.5797], ["Hf", 0.1285, 0.7966, 0.5553], ["O", 0.8725, 0.8874, 0.457], ["O", 0.9005, 0.1364, 0.5711], ["O", 0.2668, 0.8394, 0.6032], ["Ta", 0.8036, 0.7228, 0.8311], ["O", 0.2071, 0.7454, 0.4986], ["O", 0.7756, 0.9203, 0.5499], ["O", 0.5141, 0.6994, 0.9622], ["O", 0.8553, 0.9658, 0.7222], ["O", 0.448, 0.3157, 0.969], ["O", 0.5234, 0.5019, 0.899], ["O", 0.1415, 0.6354, 0.597], ["O", 0.517, 0.4908, 0.5724], ["O", 0.7482, 0.4437, 0.5595], ["O", 0.2052, 0.0595, 0.9723], ["Hf", 0.8586, 0.3245, 0.5904], ["O", 0.8399, 0.3499, 0.8368], ["O", 0.6104, 0.1361, 0.978], ["O", 0.7473, 0.0265, 0.6428], ["O", 0.7537, 0.5679, 0.8702], ["O", 0.3736, 0.6408, 0.7875], ["O", 0.2768, 0.8399, 0.8287], ["O", 0.6046, 0.0241, 0.7424], ["O", 0.1202, 0.8598, 0.7737], ["O", 0.0029, 0.8247, 0.6072], ["O", 0.0533, 0.5115, 0.4874], ["O", 0.5604, 0.4811, 0.6583], ["O", 0.7766, 0.4132, 0.7421], ["O", 0.5621, 0.9808, 0.5788], ["Ta", 0.0575, 0.1366, 0.5369], ["Ta", 0.753, 0.0087, 0.7687], ["O", 0.3706, 0.402, 0.8483], ["O", 0.1306, 0.6322, 0.9831], ["O", 0.8724, 0.3789, 0.4544], ["O", 0.8896, 0.5947, 0.7999], ["O", 0.6956, 0.7491, 0.4862], ["Ta", 0.1835, 0.2896, 0.73], ["Hf", 0.1487, 0.7594, 0.656], ["Hf", 0.6924, 0.3819, 0.888], ["O", 0.5585, 0.479, 0.4872], ["O", 0.7072, 0.4876, 0.9483], ["O", 0.6121, 0.4086, 0.8263], ["O", 0.8792, 0.3701, 0.9838], ["O", 0.5387, 0.2577, 0.8935], ["O", 0.1842, 0.0982, 0.8423], ["Ta", 0.4452, 0.355, 0.67], ["O", 0.7159, 0.8022, 0.8785], ["O", 0.2334, 0.9321, 0.9003], ["O", 0.9778, 0.669, 0.5459], ["O", 0.5176, 0.9381, 0.9192], ["Ta", 0.3922, 0.8917, 0.8788], ["Ta", 0.7629, 0.4734, 0.7979], ["Ta", 0.9255, 0.6672, 0.6114], ["O", 0.8177, 0.1772, 0.7718], ["O", 0.4387, 0.98, 0.6673], ["O", 0.0436, 0.3903, 0.7196], ["O", 0.9973, 0.0976, 0.4787]]}, "definitions": "The barrier for holes is the channel's valence edge less the insulator's, and that for electrons is the insulator's conduction edge less the channel's. By our own rule, the glass's valence edge passes over one filled level for every 20 anions, which in oxides usually puts it 0.2 to 0.7 eV under the highest, and with nitrogen can put it further. Its conduction edge passes over up to as many empty levels that are spread over fewer than ten atoms.", "run_times": ["r²SCAN and HSE06 on the channel's crystal in our DFT code (8 atoms): 26 s on 16 vCPUs (Intel Xeon).", "melt, quench and vibrations of the glass with PET-MAD, 6 runs (104 atoms): 1,534 to 1,599 s each on 4 vCPUs (AMD EPYC).", "r²SCAN relaxation of the glass in our DFT code, 6 runs (104 atoms): 231 to 659 s each on 16 vCPUs (AMD EPYC, Intel Xeon).", "levels of the glass in our DFT code, once with HSE06 and twice with dielectric-dependent PBE0, 6 runs (104 atoms): 315 to 992 s each on 16 vCPUs (AMD EPYC, Intel Xeon).", "melt and quench of the insulator on the channel with PET-MAD, 10 runs (208 atoms): 1,028 to 1,961 s each on 16 vCPUs (AMD EPYC, Intel Xeon).", "r²SCAN relaxation of the stack in our DFT code, 10 runs (208 atoms): 125 to 600 s each on 16 vCPUs (AMD EPYC, Intel Xeon)."]}